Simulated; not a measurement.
{"formula": "AlP", "space_group": "F-43m", "property": "the elastic constants, and the bulk, shear and Young's moduli", "method": {"name": "small strains, starting from the crystal as relaxed in rev-vdW-DF2", "program": "VASP 6.6.1", "run_in": "rev-vdW-DF2", "as_run": ["VASP strained the relaxed crystal, in rev-vdW-DF2."], "in_general": "The cell is strained slightly along each independent direction, its atoms are relaxed, and the elastic constants are read from the stresses, in the ground state's own method and magnetic order. The moduli are Hill's means for a dense polycrystal at 0 K. They say how a perfect crystal gives at first, and nothing of when it yields or breaks. Our DFT code, VASP or ABINIT gives the forces and stresses, and our own scripts fit the constants to them. Outside our DFT code they also relax the atoms, and they correct VASP's stress for its cutoff."}, "notes": ["VASP strained the relaxed crystal, in rev-vdW-DF2."], "values": {"bulk_modulus_in_GPa": 84, "shear_modulus_in_GPa": 47, "Young's_modulus_in_GPa": 119}, "structure": {"cell": {"a": 5.492}, "sites": [["Al", "4a", 0, 0, 0], ["P", "4c", 0.25, 0.25, 0.25]], "relaxed_in": "rev-vdW-DF2", "starting_structure": "a measured one from the Crystallography Open Database"}, "notes_on_the_results": {"notes": ["Elastic constants in GPa (atoms relaxed under strains of about 1%): C₁₁ = 127, C₁₂ = 63.1, C₄₄ = 61.4.", "A polycrystal, by Hill's mean: bulk modulus 84.3 GPa, shear modulus 47.1 GPa, Young's modulus 119 GPa, Poisson's ratio 0.26."]}, "run_times": {"this_calculation": ["The learned potential PET-OMat, finite-difference Hessian to precondition DFT's relaxation, 2 runs (2 atoms): 7 s each on 4 vCPUs (AMD EPYC).", "VASP, rev-vdW-DF2 relaxation in a fixed cell for the elastic constants, 2 runs (2 atoms, 432 k-points, 2 steps): 21 to 23 s each on 16 vCPUs (AMD EPYC).", "Together these used 13 vCPU-minutes."]}}